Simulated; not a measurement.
{"material": "amorphous SiO₂/largely crystalline HfO₂ with an oxide layer of 75% Ce and 25% Gd", "family": "dipole layers between amorphous silica and largely crystalline hafnia", "design": {"dopant": "Ce", "codopant": "Gd", "share": 25}, "added_cations_1e14_per_cm2": {"Ce": 5.44, "Gd": 1.81}, "method": "Learned potentials made this structure. NEP89 quenched the two films, and PET-MAD relaxed them, and then, with every mass set to 25 u, melted the middle of the stack at 5000 K, held it at 3200 K for 4.5 ps, cooled it to 1400 K in 9 ps and then to 100 K, and relaxed it. r²SCAN in VASP at 420 eV (PAW, Γ point, dipole correction) then relaxed it for up to 12 steps, towards 0.12 eV/Å. Atoms tagged 0 stayed where the potentials put them, and those tagged 2 moved as one body. A threshold shift is the vacuum step of a blank, which is the same stack with a layer of HfO₂, less this stack's. The learned potential is poor for open 4f shells, so it melted Y in place of Gd, and only the DFT relaxation tells the two apart. There Gd is trivalent, with its 4f electrons held in the core, so their levels are left out of the gap. Our DFT code has no PAW file of Eu, Gd or Yb with 4f in the core, so VASP calculated these cells. The undoped ones are our DFT code's.", "check_against_measurements": "This method missed its check: for six elements, differences between mean shifts were 0.32 V off, where 0.25 was allowed and predicting no change gives 0.44. That supports a large change's direction, and not its size. The other quantities are unchecked. No measured shift was compared for Ce. Measured with Gd alone, in other stacks: about −0.35 V from a cap of unknown dose, though +0.11 V without the gate's silicon overlayer (Caraveo-Frescas et al., Applied Physics Letters, 2012).", "limits": "There is no silicon channel, gate metal or fixed charge, and the layer was put at the interface by hand. The potentials have no explicit long-range electrostatics. PET-MAD's energies favour large dipoles more than r²SCAN's do, so it probably exaggerates differences between layers. The slab's free faces can set its gap. The melt's height is fixed by an assumed volume for each oxide, which the added thickness mostly repeats.", "note": "This is one small glass. Its step scatters from glass to glass by 0.6 to 1.2 V, depending on the layer, so only the mean of many is a prediction. A state's shares are of its weight inside VASP's PAW spheres, and another division would give other shares.", "zero_of_the_shifts": "The blank only adds HfO₂ to HfO₂, which should shift nothing, yet its vacuum step lies 0.26 ± 0.05 V from that of the stack with no layer, for an unknown cause. So the zero of these shifts is unsure by about that much, and those from the blank were mostly more negative than the measured ones.", "threshold_shift_of_all_cells_V": {"mean": -0.508, "standard_error": 0.065, "cells": 121, "mean_from_the_stack_with_no_layer": -0.233}, "r2SCAN": {"vacuum_step_hafnia_less_silica_eV": -1.215, "slab_gap_eV": 1.602, "highest_filled_state_shares": {"O": 0.78, "Si": 0.0, "Hf": 0.03, "Ce": 0.18, "Gd": 0.01}, "lowest_empty_state_shares": {"O": 0.0, "Si": 0.0, "Hf": 0.0, "Ce": 1.0, "Gd": 0.0}, "threshold_shift_V": -0.784, "largest_force_left_eV_per_angstrom": 0.138, "dopants": {"Ce": {"effective_coordination_number": 4.09, "oxygen_bond_angstrom": 2.178, "share_of_its_oxygens_on_Si": 0.27, "share_of_its_oxygens_on_Hf": 0.5}, "Gd": {"effective_coordination_number": 6.26, "oxygen_bond_angstrom": 2.309, "share_of_its_oxygens_on_Si": 0.08, "share_of_its_oxygens_on_Hf": 0.67}}, "Si_O_Si_bridges": 43, "oxygens_on_one_Si": 10, "O_O_bonds": 0}, "HSE06_on_that_structure": {"slab_gap_eV": 3.185}, "structure_from_the_learned_potentials": {"cell_angstrom": [10.5, 10.5, 29.0], "elements": "O O O O Si O O Si O O O Si O O Si O O Si O O O O O O O O O O Si O Si O Si O O Si O Si O O O O Si O Si O O Si O O Si Si Si O O Si O O O O O Si Si O Si Si O Si Si Si O O O O O O O O O O O Hf Hf O Hf Hf O O O O O O O O O O O O O Hf O Hf O Hf O O O Hf O O O O Hf O O O O O Hf O Hf O Hf Hf Hf Hf Hf Hf Hf Hf O O O Hf Hf O O Hf O O O Hf O Hf O O O O Ce O O O O Gd O Ce O O Gd Ce O O Ce Ce Ce O O", "tags": "10111101010011110011001101001001100010001001010101010111000000010100100111211111222121211122212122222212121112221111221211211111212212222222111211111111111111111111111", "positions_angstrom": [[0.778, 1.803, 9.773], [8.316, 8.392, 5.195], [6.463, 3.386, 10.164], [0.51, 9.899, 12.071], [4.409, 1.596, 11.666], [7.818, 10.236, 16.777], [6.318, 6.711, 5.017], [4.246, 6.042, 12.621], [1.421, 1.264, 5.27], [6.757, 0.748, 9.686], [6.534, 1.057, 5.696], [5.37, 5.598, 5.708], [5.255, 8.977, 9.854], [4.422, 4.971, 9.255], [9.297, 7.541, 10.57], [4.204, 0.737, 10.268], [9.181, 1.003, 5.337], [1.27, 0.757, 8.568], [4.797, 5.498, 18.3], [6.051, 1.635, 11.986], [0.269, 9.429, 5.471], [5.67, 9.144, 5.503], [9.155, 7.188, 12.129], [3.409, 7.317, 9.116], [2.613, 5.385, 7.312], [0.118, 3.638, 11.682], [7.86, 4.992, 7.873], [8.038, 2.604, 7.053], [5.036, 4.142, 10.521], [3.978, 0.631, 5.471], [2.709, 4.539, 5.927], [9.186, 6.08, 9.866], [3.99, 8.145, 10.42], [3.137, 3.019, 6.224], [5.168, 0.045, 7.769], [8.206, 8.943, 8.095], [1.194, 9.86, 9.322], [0.126, 0.5, 5.854], [1.202, 4.577, 5.335], [2.591, 0.856, 7.641], [3.963, 3.063, 11.098], [9.595, 8.329, 7.517], [6.825, 8.054, 5.778], [4.494, 7.396, 11.754], [2.78, 1.459, 6.14], [3.607, 1.095, 12.945], [8.992, 4.563, 5.533], [7.856, 8.898, 15.803], [10.44, 6.802, 5.543], [4.598, 6.361, 14.178], [10.389, 5.257, 6.016], [1.207, 9.202, 10.791], [3.793, 6.082, 8.152], [0.443, 7.778, 10.515], [9.415, 3.524, 9.348], [7.074, 1.955, 10.744], [3.939, 5.173, 5.04], [8.042, 10.459, 7.53], [7.034, 8.044, 7.407], [0.086, 0.824, 7.466], [4.993, 6.322, 7.109], [9.786, 8.22, 5.902], [7.77, 4.099, 6.523], [8.402, 8.637, 9.711], [9.235, 4.966, 8.742], [5.342, 0.024, 9.37], [6.305, 4.276, 5.865], [5.329, 0.082, 6.146], [10.065, 2.65, 10.524], [7.97, 1.132, 6.418], [10.423, 5.112, 7.65], [2.768, 8.965, 11.071], [1.934, 7.138, 20.091], [9.946, 3.626, 20.288], [5.763, 7.17, 23.929], [9.918, 7.14, 20.317], [1.87, 0.21, 19.922], [2.191, 5.473, 18.08], [9.684, 8.912, 18.433], [4.632, 7.144, 20.326], [8.526, 1.918, 22.167], [1.806, 8.915, 23.556], [4.392, 0.166, 22.456], [9.88, 0.198, 20.321], [9.639, 3.668, 22.456], [6.047, 5.408, 19.87], [5.804, 5.413, 21.973], [7.449, 2.002, 18.277], [5.469, 1.798, 15.01], [7.171, 3.672, 20.128], [8.205, 7.164, 23.982], [2.953, 0.166, 23.98], [3.277, 5.417, 22.168], [7.139, 0.004, 19.798], [0.512, 7.168, 23.928], [3.708, 7.145, 16.436], [5.763, 3.666, 23.931], [0.555, 8.914, 21.97], [2.953, 3.666, 23.983], [1.805, 5.416, 23.555], [8.204, 0.165, 23.98], [7.058, 8.915, 23.557], [9.003, 1.643, 14.842], [1.806, 1.914, 23.556], [9.974, 5.412, 18.38], [0.554, 5.417, 21.969], [4.766, 8.805, 18.292], [0.775, 8.922, 19.813], [3.657, 10.43, 16.013], [3.276, 1.917, 22.167], [8.528, 8.915, 22.166], [8.525, 5.417, 22.166], [8.746, 7.028, 18.567], [3.75, 4.054, 16.273], [8.901, 3.54, 16.63], [6.632, 4.469, 15.451], [8.204, 3.668, 23.983], [5.804, 1.908, 21.974], [3.347, 7.219, 18.542], [0.553, 1.907, 21.972], [3.432, 3.7, 18.378], [2.1, 2.136, 17.89], [7.056, 1.914, 23.558], [5.849, 8.929, 19.922], [5.982, 1.944, 19.808], [0.882, 5.414, 19.839], [0.88, 1.937, 19.805], [0.423, 9.642, 14.057], [4.391, 3.667, 22.46], [8.654, 3.702, 18.662], [2.953, 7.166, 23.981], [5.804, 8.914, 21.973], [9.177, 9.053, 14.86], [9.642, 0.167, 22.454], [7.056, 5.416, 23.558], [3.276, 8.916, 22.166], [0.513, 3.668, 23.925], [4.391, 7.168, 22.457], [5.764, 0.167, 23.929], [0.512, 0.166, 23.928], [4.657, 3.71, 20.239], [8.691, 0.241, 18.592], [1.996, 3.674, 19.947], [9.642, 7.167, 22.454], [4.737, 2.055, 18.249], [1.991, 8.48, 14.338], [2.673, 5.596, 12.732], [7.165, 7.347, 19.788], [5.965, 6.035, 16.224], [7.415, 5.354, 18.262], [6.356, 8.62, 15.164], [5.269, 5.049, 11.853], [8.676, 1.89, 11.061], [3.38, 0.161, 18.27], [0.479, 5.899, 14.404], [4.093, 8.813, 14.874], [9.998, 1.826, 18.289], [7.968, 7.535, 16.742], [3.301, 1.901, 14.937], [0.085, 2.395, 15.938], [1.168, 0.71, 14.967], [1.636, 3.482, 14.904], [7.166, 2.168, 15.814], [2.45, 5.49, 15.363], [0.376, 5.661, 12.443], [4.67, 0.202, 20.304], [2.068, 8.785, 18.222]]}, "structure_after_r2SCAN": {"cell_angstrom": [10.5, 10.5, 29.0], "elements": "O O O O Si O O Si O O O Si O O Si O O Si O O O O O O O O O O Si O Si O Si O O Si O Si O O O O Si O Si O O Si O O Si Si Si O O Si O O O O O Si Si O Si Si O Si Si Si O O O O O O O O O O O Hf Hf O Hf Hf O O O O O O O O O O O O O Hf O Hf O Hf O O O Hf O O O O Hf O O O O O Hf O Hf O Hf Hf Hf Hf Hf Hf Hf Hf O O O Hf Hf O O Hf O O O Hf O Hf O O O O Ce O O O O Gd O Ce O O Gd Ce O O Ce Ce Ce O O", "tags": "10111101010011110011001101001001100010001001010101010111000000010100100111211111222121211122212122222212121112221111221211211111212212222222111211111111111111111111111", "positions_angstrom": [[0.766, 1.768, 9.784], [8.316, 8.392, 5.195], [6.448, 3.347, 10.094], [0.595, 9.981, 11.941], [4.403, 1.544, 11.608], [7.938, 10.49, 16.435], [6.318, 6.711, 5.017], [4.315, 6.055, 12.484], [1.421, 1.264, 5.27], [6.781, 0.721, 9.654], [6.534, 1.057, 5.696], [5.37, 5.598, 5.708], [5.304, 8.96, 9.78], [4.396, 4.989, 9.276], [9.298, 7.558, 10.55], [4.196, 0.682, 10.224], [9.181, 1.003, 5.337], [1.27, 0.757, 8.568], [5.031, 5.771, 17.911], [6.038, 1.595, 11.919], [0.269, 9.429, 5.471], [5.67, 9.144, 5.503], [9.154, 7.177, 12.102], [3.376, 7.354, 9.035], [2.613, 5.385, 7.312], [0.126, 3.597, 11.718], [7.86, 4.992, 7.873], [8.038, 2.604, 7.053], [5.03, 4.095, 10.482], [3.978, 0.631, 5.471], [2.709, 4.539, 5.927], [9.194, 6.102, 9.842], [4.034, 8.13, 10.315], [3.137, 3.019, 6.224], [5.168, 0.045, 7.769], [8.206, 8.943, 8.095], [1.295, 9.827, 9.264], [0.126, 0.5, 5.854], [1.202, 4.577, 5.335], [2.591, 0.856, 7.641], [3.945, 3.01, 11.039], [9.595, 8.329, 7.517], [6.825, 8.054, 5.778], [4.656, 7.308, 11.531], [2.78, 1.459, 6.14], [3.618, 0.999, 12.882], [8.992, 4.563, 5.533], [7.95, 9.156, 15.474], [10.44, 6.802, 5.543], [4.694, 6.508, 13.99], [10.389, 5.257, 6.016], [1.278, 9.178, 10.726], [3.793, 6.082, 8.152], [0.451, 7.784, 10.5], [9.451, 3.546, 9.379], [7.078, 1.935, 10.698], [3.939, 5.173, 5.04], [8.042, 10.459, 7.53], [7.034, 8.044, 7.407], [0.086, 0.824, 7.466], [4.993, 6.322, 7.109], [9.786, 8.22, 5.902], [7.77, 4.099, 6.523], [8.415, 8.664, 9.712], [9.235, 4.966, 8.742], [5.366, 0.01, 9.343], [6.305, 4.276, 5.865], [5.329, 0.082, 6.146], [10.071, 2.633, 10.539], [7.97, 1.132, 6.418], [10.423, 5.112, 7.65], [2.824, 8.883, 11.073], [2.172, 7.395, 19.702], [10.196, 3.89, 19.858], [6.018, 7.443, 23.496], [10.161, 7.412, 19.888], [2.075, 0.474, 19.536], [2.433, 5.748, 17.698], [9.917, 9.171, 18.003], [4.89, 7.412, 19.924], [8.781, 2.192, 21.733], [2.061, 9.189, 23.122], [4.647, 0.44, 22.022], [10.111, 0.477, 19.885], [9.894, 3.942, 22.022], [6.298, 5.678, 19.466], [6.059, 5.686, 21.54], [7.722, 2.259, 17.924], [5.534, 2.027, 14.653], [7.417, 3.949, 19.717], [8.46, 7.438, 23.548], [3.208, 0.439, 23.546], [3.532, 5.69, 21.734], [7.398, 0.256, 19.378], [0.767, 7.442, 23.494], [3.938, 7.449, 16.107], [6.018, 3.939, 23.497], [0.81, 9.188, 21.537], [3.209, 3.939, 23.55], [2.06, 5.689, 23.122], [8.46, 0.439, 23.546], [7.313, 9.188, 23.123], [8.979, 1.893, 14.459], [2.061, 2.187, 23.122], [10.213, 5.683, 17.967], [0.809, 5.69, 21.536], [5.032, 9.031, 17.915], [0.999, 9.179, 19.4], [3.806, 10.616, 15.698], [3.531, 2.191, 21.733], [8.783, 9.189, 21.733], [8.78, 5.69, 21.732], [8.983, 7.29, 18.163], [3.909, 4.288, 15.949], [9.022, 3.827, 16.232], [6.736, 4.7, 15.102], [8.459, 3.941, 23.549], [6.059, 2.181, 21.54], [3.602, 7.494, 18.197], [0.808, 2.181, 21.538], [3.684, 3.95, 18.027], [2.401, 2.387, 17.52], [7.311, 2.188, 23.124], [6.136, 9.189, 19.519], [6.255, 2.205, 19.409], [1.117, 5.683, 19.431], [1.11, 2.207, 19.374], [0.564, 9.768, 13.897], [4.646, 3.941, 22.026], [8.887, 3.98, 18.258], [3.209, 7.439, 23.547], [6.059, 9.187, 21.539], [9.28, 9.254, 14.545], [9.897, 0.44, 22.021], [7.312, 5.689, 23.124], [3.531, 9.19, 21.732], [0.768, 3.941, 23.492], [4.646, 7.441, 22.023], [6.019, 0.441, 23.495], [0.768, 0.44, 23.494], [4.908, 3.98, 19.828], [8.942, 0.511, 18.178], [2.23, 3.945, 19.542], [9.897, 7.44, 22.02], [5.049, 2.357, 17.825], [2.097, 8.582, 14.19], [2.721, 5.718, 12.592], [7.414, 7.605, 19.38], [6.144, 6.326, 15.887], [7.657, 5.624, 17.871], [6.477, 8.856, 14.793], [5.292, 4.937, 11.852], [8.668, 1.886, 11.037], [3.642, 0.408, 17.948], [0.507, 6.151, 14.281], [4.213, 9.08, 14.473], [10.247, 2.095, 17.833], [8.076, 7.797, 16.405], [3.373, 2.149, 14.813], [0.103, 2.646, 15.444], [1.234, 0.889, 14.744], [1.733, 3.795, 14.585], [7.191, 2.471, 15.528], [2.559, 5.775, 15.194], [0.398, 5.687, 12.375], [4.946, 0.474, 19.888], [2.305, 9.032, 17.854]]}, "run_times": ["melt and quench of 2 cells with the learned potential PET-MAD, 64 runs (167 atoms): 2,707 to 6,148 s each on 4 vCPUs (AMD EPYC, Intel Xeon).", "r²SCAN relaxation in VASP, 127 runs (167 atoms): 1,610 to 22,745 s each on 16 vCPUs (AMD EPYC, Intel Xeon).", "HSE06 single point in VASP, 4 runs (167 atoms): 1,684 to 2,945 s each on 16 vCPUs (AMD EPYC, Intel Xeon).", "r²SCAN relaxation in VASP, with no result as it passed its time limit: 24,004 s on 16 vCPUs (Intel Xeon)."]}